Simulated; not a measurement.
{"formula": "PbAtBr2", "space_group": "C2/m", "property": "refractive index and optical absorption", "method": {"name": "r²SCAN+rVV10 by independent particles, moved to HSE06's gap, without excitons, local fields, phonons or spin–orbit coupling", "program": "dft", "known_error": "In our tests on 54 crystals with direct gaps over 1.2 eV, it missed the refractive index measured below the gap by 3% on average, while Abbe numbers were about a quarter too high, and absorption near the edge was often only half the measured."}, "notes": ["If p, d or f levels of Pb and At form a band edge, spin–orbit coupling mixes them, which can brighten a weak or forbidden transition, though not one that parity forbids, and can shrink the spread between polarisations.", "The onsets share the error of HSE06's gap. In our tests on 56 compounds of Tl, Pb or Bi, HSE06 without spin–orbit coupling missed the measured gap by 0.5 eV on average, and was usually too wide.", "If this is a halide perovskite, its gap with the coupling is far too narrow: in our tests by 0.5 eV with germanium, and in static cubic cells by 1.1 to 2.1 with tin and 1.5 with lead.", "Coordinates of k are in the reciprocal axes of the conventional cell.", "The remaining notes are on the crystal's structure and ground state.", "Nearly all the compounds of At from which the hull is built are copies of like elements' compounds, so a missing competing phase is likelier than usual.", "Spin–orbit coupling, left out unless a result names it, is strong in At. In our r²SCAN tests it raised four astatides' formation energies by 0.2 eV per At atom, lowered KAtF₄'s by as much, and narrowed the astatides' gaps by up to 0.9 eV.", "The ground state's two gaps alone don't show whether spin–orbit coupling has inverted the bands.", "Without spin–orbit coupling, the gap in r²SCAN+rVV10 of a compound of Pb, Bi or Po can be far wider than the real one, as it is in PbTe and Bi₂Te₃.", "With spin–orbit coupling a gap in r²SCAN+rVV10 is usually too narrow, unless the bands are inverted, so it needn't be nearer the real one than the gap without."], "caution": "Some of these results are doubtful; see the notes after them.", "values": {"refractive_index_at_long_wavelengths": 2.27, "electronic_permittivity": 5.15, "refractive_index_at_589_nm": 2.49, "refractive_index_at_589_nm_by_polarisation": {"along b": 2.16, "at 26° from a": 2.23, "at 47° from c": 2.98}, "birefringence_at_long_wavelengths": 0.558, "birefringence_at_589_nm": 0.828, "abbe_number": null, "onset_of_direct_absorption_at_1_per_μm_eV": 2.62, "onset_above_band_gap_eV": 0.52, "onset_of_direct_absorption_at_10_per_μm_eV": 2.71, "direct_absorption_at_589_nm_per_μm": 0, "efficiency_of_an_ideal_solar_cell_0.5_μm_thick_by_direct_absorption_percent": 10.1}, "structure": {"cell": {"a": 19.15, "b": 4.477, "c": 8.126, "beta": 110.24}, "sites": [["Pb", "4i", 0.2253, 0, 0.2183], ["At", "4i", 0.0414, 0, 0.1875], ["Br", "4i", 0.1757, 0, 0.5689], ["Br", "4i", 0.3399, 0, 0.0471]], "relaxed_in": "r²SCAN+rVV10", "starting_structure": "a guess, made by putting other elements into another crystal's structure, with its cell estimated from like compounds, by learned potentials and a fit to DFT's volumes"}, "ground_state": {"method": "r²SCAN+rVV10", "program": "dft", "energy_above_hull_meV_per_atom": 62, "magnetic_order": "none"}, "notes_on_the_results": {"notes": ["Every transition is moved up by 0.61 eV, which makes the least direct gap 2.17 eV, as in HSE06. The band gap in HSE06 is 2.10 eV, and without phonons nothing is absorbed between the two.", "The transition across r²SCAN+rVV10's least direct gap, at a point near k = (0.89, 0, −0.31), is forbidden or nearly so: its Kane energy 2|p|²/m is under 0.01 eV. The first transition at that point whose mean Kane energy is 1 eV or more lies 0.70 eV higher.", "Direct absorption that is under 1 per μm, but can still matter in a thick piece, begins at the least direct gap of 2.17 eV.", "Some polarisation reaches 1 per μm at 2.61 eV, and at 3.39 eV all of them do, a spread of 0.78 eV. The first polarisation lies at 46° from a and the last at 19° from a, 65° apart.", "Up to 9 eV, the mean ε₂, smoothed by 0.1 eV, has peaks of 2.9 at 2.8 eV, 3.6 at 3.5 eV, 9.7 at 4.0 eV and 8.1 at 5.7 eV.", "The mean index rises by 0.3175 from 656 to 486 nm, for an Abbe number of 4.7, which doesn't count, since the crystal absorbs at or near those wavelengths.", "Sunlight (AM1.5G) offers 12.4 mA/cm² above the band gap of 2.10 eV, of which a film 500 nm thick on a mirror, with no reflection at its front, absorbs 6.1 by direct transitions. With only the radiative loss of a perfect absorber with that gap, a film's efficiency would be 10.1%.", "Spin–orbit coupling, which is left out, narrows the least direct gap by 0.58 eV, and may move the onsets by as much. The absorption at 589 nm could then be much stronger. A solar cell's efficiency could be far from this one."]}, "run_times": {"this_property": ["HSE06 single point with band energies (8 atoms, 36 k-points, bands at 6 k-points): 32 s on 16 vCPUs (Intel Xeon).", "r²SCAN+rVV10 single point with independent-particle optics, 2 runs (8 atoms, 60 k-points): 47 s (1 k-point for the optics, 19 empty bands) and 17 min (55 empty bands, k·p interpolation between the k-points) on 4 vCPUs (Intel Xeon).", "Together these used 80 vCPU-minutes."]}}